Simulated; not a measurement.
{"formula": "Ba3P3O10Cl", "space_group": "Pca2_1", "property": "the band gap in the modified Becke–Johnson potential, a semilocal stand-in for a hybrid", "method": {"name": "the mBJ potential, starting from the crystal as relaxed in r²SCAN", "program": "VASP 6.6.1", "in_general": "Tran and Blaha's potential (2009) is made for gaps. It is self-consistent on the ground state's structure and magnetic order, without spin–orbit coupling. In our tests against measured gaps, it erred by 0.2 eV without bias for 29 common s–p semiconductors, where r²SCAN was 0.55 too low. mBJ averaged 0.7 too low for wide-gap insulators, 0.4 for empty d shells and 1.3 for copper(I). Open d shells can be far off. VASP gives the potential and its levels, and our own scripts find the band edges."}, "values": {"band_gap_in_mBJ_in_eV": null, "excess_of_the_least_direct_gap_over_the_band_gap_in_mBJ_in_eV": null}, "structure": {"cell": {"a": 14.265, "b": 5.607, "c": 14.203}, "sites": [["Ba", "4a", 0.0582, 0.0126, 0], ["Ba", "4a", 0.1838, 0.5013, 0.4265], ["Ba", "4a", 0.2027, 0.9981, 0.7127], ["P", "4a", 0.0327, 0.4997, 0.6537], ["P", "4a", 0.0833, 0.5132, 0.8605], ["P", "4a", 0.1789, 0.4904, 0.1306], ["O", "4a", 0.0085, 0.5159, 0.9361], ["O", "4a", 0.0243, 0.5377, 0.7637], ["O", "4a", 0.0484, 0.2415, 0.6315], ["O", "4a", 0.0686, 0.4099, 0.1247], ["O", "4a", 0.0988, 0.6769, 0.6103], ["O", "4a", 0.1381, 0.2809, 0.8577], ["O", "4a", 0.1469, 0.731, 0.8652], ["O", "4a", 0.1864, 0.7347, 0.0854], ["O", "4a", 0.2096, 0.4855, 0.2322], ["O", "4a", 0.2219, 0.2904, 0.072], ["Cl", "4a", 0.1204, 0.9979, 0.3605]], "relaxed_in": "r²SCAN", "starting_structure": "a measured one from the Crystallography Open Database"}, "notes_on_the_results": {"notes": ["Band gap in mBJ, by VASP, on the structure that r²SCAN gave: not settled, since the electrons did not reach self-consistency. VASP's last run ended with a residual of 5.66 in the density, where under 0.02 is needed."]}, "run_times": {"this_calculation": ["VASP, mBJ ground state and band-edge search, with its SCF unconverged (68 atoms, 8 k-points): 2.0 h on 16 vCPUs (AMD EPYC)."]}}